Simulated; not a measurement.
{"material": "amorphous SiO₂/largely crystalline HfO₂ with an oxide layer of 75% Sm and 25% Ga", "family": "dipole layers between amorphous silica and largely crystalline hafnia", "design": {"dopant": "Sm", "codopant": "Ga", "share": 25}, "added_cations_1e14_per_cm2": {"Ga": 1.81, "Sm": 5.44}, "method": "Learned potentials made this structure. NEP89 quenched the two films, and PET-MAD relaxed them, and then, with every mass set to 25 u, melted the middle of the stack at 5000 K, held it at 3200 K for 4.5 ps, cooled it to 1400 K in 9 ps and then to 100 K, and relaxed it. r²SCAN in our DFT code at 500 eV (PAW, Γ point, dipole correction) then relaxed it for up to 12 steps, towards 0.12 eV/Å. Atoms tagged 0 stayed where the potentials put them, and those tagged 2 moved as one body. The undoped stacks' and crystalline oxides' values were calculated beforehand in our DFT code, with the same PAW files. A threshold shift is the vacuum step of a blank, which is the same stack with a layer of HfO₂, less this stack's. The learned potential is poor for open 4f shells, so it melted Y in place of Sm, and only the DFT relaxation tells the two apart. There Sm is trivalent, with its 4f electrons held in the core, so their levels are left out of the gap.", "check_against_measurements": "This method missed its check: for six elements, differences between mean shifts were 0.32 V off, where 0.25 was allowed and predicting no change gives 0.44. That supports a large change's direction, and not its size. The other quantities are unchecked. No measured shift was compared for Ga. No measured shift was compared for Sm.", "limits": "There is no silicon channel, gate metal or fixed charge, and the layer was put at the interface by hand. The potentials have no explicit long-range electrostatics. PET-MAD's energies favour large dipoles more than r²SCAN's do, so it probably exaggerates differences between layers. The slab's free faces can set its gap. The melt's height is fixed by an assumed volume for each oxide, which the added thickness mostly repeats.", "note": "This is one small glass. Its step scatters from glass to glass by 0.6 to 1.2 V, depending on the layer, so only the mean of many is a prediction. A state's shares are as our DFT code divides it among the atoms, and another division would give other shares.", "caution": "Some of these results are doubtful; see the notes after them.", "zero_of_the_shifts": "The blank only adds HfO₂ to HfO₂, which should shift nothing, yet its vacuum step lies 0.26 ± 0.05 V from that of the stack with no layer, for an unknown cause. So the zero of these shifts is unsure by about that much, and those from the blank were mostly more negative than the measured ones.", "threshold_shift_of_all_cells_V": {"mean": -0.354, "standard_error": 0.072, "cells": 126, "mean_from_the_stack_with_no_layer": -0.102}, "r2SCAN": {"vacuum_step_hafnia_less_silica_eV": -2.087, "slab_gap_eV": 3.946, "highest_filled_state_shares": {"O": 0.95, "Si": 0.01, "Hf": 0.01, "Sm": 0.02, "Ga": 0.0}, "lowest_empty_state_shares": {"O": 0.47, "Si": 0.01, "Hf": 0.3, "Sm": 0.03, "Ga": 0.2}, "threshold_shift_V": 0.748, "largest_force_left_eV_per_angstrom": 0.142, "dopants": {"Ga": {"effective_coordination_number": 4.35, "oxygen_bond_angstrom": 1.894, "share_of_its_oxygens_on_Si": 0.11, "share_of_its_oxygens_on_Hf": 0.67}, "Sm": {"effective_coordination_number": 6.08, "oxygen_bond_angstrom": 2.356, "share_of_its_oxygens_on_Si": 0.43, "share_of_its_oxygens_on_Hf": 0.54}}, "Si_O_Si_bridges": 43, "oxygens_on_one_Si": 10, "O_O_bonds": 0}, "structure_from_the_learned_potentials": {"cell_angstrom": [10.5, 10.5, 29.0], "elements": "O Si O O O O Si O O O Si O O O Si O O Si O Si O Si O O O Si O Si Si O Si Si O O O O Si O O O O O Si O O O O O Si Si Si Si O O O O O O O O Si O O Si Si Si O O Si O Si O Hf O O O Hf Hf Hf O O O Hf Hf O O O Hf Hf O O Hf O O O O Hf O O Hf Hf Hf O O O O O O Hf O Hf O O O O O Hf O Hf Hf O Hf O Hf O O O O O O Hf O Hf O O O O O Hf Hf O O O O O O Sm O Sm O Ga Ga O O Sm O Sm O Sm O Sm O O O", "tags": "10101111011001011011101010001011110111000010000100101010010000010110110022222221112212211212111112211222112221112121212121212121221122121211121111111111111111111111", "positions_angstrom": [[10.163, 9.21, 16.199], [9.276, 6.598, 8.724], [1.304, 10.254, 10.229], [2.996, 5.014, 5.007], [7.444, 2.504, 11.109], [1.065, 4.79, 13.933], [0.046, 4.998, 12.709], [5.292, 8.752, 13.74], [1.563, 6.036, 6.738], [8.744, 6.186, 10.19], [0.207, 0.8, 10.821], [9.256, 2.443, 7.292], [2.486, 1.594, 8.732], [7.73, 1.634, 13.725], [8.118, 1.306, 7.181], [9.46, 1.128, 9.849], [3.801, 5.469, 12.121], [5.619, 5.34, 8.278], [3.598, 0.733, 11.078], [2.77, 0.331, 9.748], [6.57, 3.969, 13.15], [3.418, 9.474, 7.261], [4.633, 3.151, 11.034], [8.483, 7.932, 8.206], [5.019, 6.446, 15.337], [4.455, 5.193, 5.71], [5.246, 6.572, 5.348], [1.819, 4.564, 6.075], [4.553, 7.947, 14.909], [4.248, 5.209, 7.368], [4.028, 2.004, 11.988], [1.176, 3.62, 10.127], [9.169, 4.322, 13.385], [0.322, 4.488, 11.211], [0.328, 7.123, 8.671], [7.596, 6.318, 12.593], [6.863, 2.447, 12.651], [2.625, 4.316, 10.018], [0.644, 3.569, 8.579], [4.739, 2.2, 7.424], [10.146, 8.079, 6.297], [4.772, 8.794, 6.686], [8.798, 6.877, 11.654], [6.522, 4.073, 7.759], [7.016, 1.912, 6.147], [3.622, 9.763, 8.864], [6.17, 6.789, 7.806], [7.42, 0.01, 11.08], [5.922, 2.996, 6.668], [5.887, 7.631, 6.433], [7.859, 1.262, 10.125], [8.675, 8.676, 6.78], [9.909, 0.196, 12.156], [8.685, 10.321, 6.829], [1.052, 2.176, 10.907], [0.257, 4.085, 5.972], [2.465, 3.141, 6.596], [7.738, 5.375, 15.194], [2.119, 8.528, 7.115], [7.323, 1.287, 8.596], [10.026, 3.853, 7.425], [3.101, 0.407, 6.528], [5.366, 3.873, 5.408], [7.667, 5.063, 13.619], [0.922, 7.451, 7.177], [8.467, 9.805, 12.112], [8.793, 8.434, 11.368], [9.201, 5.213, 7.826], [4.036, 4.646, 10.785], [5.155, 5.337, 9.811], [3.167, 1.871, 7.276], [7.318, 8.254, 5.943], [9.84, 2.417, 22.463], [8.486, 9.421, 23.924], [3.235, 5.917, 23.933], [8.485, 5.916, 23.925], [9.853, 5.916, 22.456], [7.184, 4.164, 23.562], [9.853, 9.418, 22.455], [9.607, 7.851, 18.505], [4.624, 0.583, 18.137], [2.28, 5.604, 19.214], [1.938, 7.666, 23.563], [7.19, 7.667, 23.555], [9.754, 5.9, 20.247], [8.427, 0.681, 21.973], [6.036, 2.419, 23.991], [7.506, 2.066, 17.145], [8.132, 7.682, 19.862], [3.177, 4.159, 21.982], [2.658, 2.609, 18.538], [1.931, 0.669, 23.57], [7.289, 2.224, 19.194], [1.442, 0.474, 19.617], [4.394, 2.409, 20.408], [7.34, 5.928, 19.413], [5.808, 9.387, 17.778], [0.783, 2.417, 23.993], [5.706, 4.164, 22.178], [3.393, 0.757, 19.789], [3.694, 4.191, 19.681], [4.601, 5.917, 22.461], [0.457, 4.164, 22.18], [6.045, 5.922, 23.983], [8.061, 9.616, 13.652], [9.573, 2.43, 20.358], [3.19, 7.669, 21.979], [5.705, 0.671, 22.179], [4.589, 2.418, 22.47], [9.518, 0.769, 18.273], [0.756, 2.124, 17.95], [4.522, 5.9, 20.394], [6.046, 9.415, 23.985], [4.624, 9.123, 16.102], [5.716, 7.668, 22.167], [7.131, 9.46, 19.467], [7.184, 0.67, 23.562], [7.936, 4.121, 17.582], [4.6, 9.419, 22.463], [0.365, 9.621, 18.517], [3.227, 2.42, 23.951], [3.482, 7.513, 19.704], [8.428, 4.158, 21.974], [8.552, 4.125, 19.549], [0.794, 5.92, 23.987], [9.649, 9.501, 20.341], [3.234, 9.42, 23.935], [7.039, 0.096, 16.587], [0.457, 0.671, 22.18], [3.176, 0.681, 21.984], [4.142, 2.531, 16.827], [1.415, 0.307, 17.193], [1.932, 4.164, 23.569], [8.477, 2.419, 23.942], [1.692, 8.037, 18.752], [0.468, 7.668, 22.17], [5.958, 2.551, 16.097], [8.44, 7.669, 21.969], [8.398, 0.709, 19.943], [0.459, 6.153, 18.618], [4.12, 9.4, 20.281], [0.793, 9.414, 23.986], [10.258, 6.269, 16.679], [7.321, 7.778, 17.103], [2.93, 7.75, 14.656], [3.404, 3.717, 15.448], [6.303, 5.744, 17.115], [5.424, 1.573, 12.796], [5.983, 0.112, 14.523], [10.167, 6.56, 12.48], [2.248, 2.244, 14.66], [9.093, 7.788, 16.609], [1.134, 0.728, 14.342], [2.931, 2.596, 12.981], [3.212, 5.447, 14.128], [9.124, 2.203, 16.046], [9.798, 4.304, 15.779], [1.104, 2.868, 16.165], [2.256, 9.784, 15.504], [4.781, 4.208, 18.03], [9.521, 0.481, 14.717], [4.877, 7.623, 18.324], [3.617, 1.062, 15.422], [10.386, 4.094, 18.387]]}, "structure_after_r2SCAN": {"cell_angstrom": [10.5, 10.5, 29.0], "elements": "O Si O O O O Si O O O Si O O O Si O O Si O Si O Si O O O Si O Si Si O Si Si O O O O Si O O O O O Si O O O O O Si Si Si Si O O O O O O O O Si O O Si Si Si O O Si O Si O Hf O O O Hf Hf Hf O O O Hf Hf O O O Hf Hf O O Hf O O O O Hf O O Hf Hf Hf O O O O O O Hf O Hf O O O O O Hf O Hf Hf O Hf O Hf O O O O O O Hf O Hf O O O O O Hf Hf O O O O O O Sm O Sm O Ga Ga O O Sm O Sm O Sm O Sm O O O", "tags": "10101111011001011011101010001011110111000010000100101010010000010110110022222221112212211212111112211222112221112121212121212121221122121211121111111111111111111111", "positions_angstrom": [[10.857, 9.059, 15.968], [9.276, 6.598, 8.724], [1.404, 10.279, 10.278], [2.996, 5.014, 5.007], [7.619, 2.544, 11.022], [1.32, 4.815, 13.835], [0.312, 5.072, 12.607], [5.24, 8.779, 13.579], [1.563, 6.036, 6.738], [8.821, 6.153, 10.203], [0.277, 0.819, 10.791], [9.256, 2.443, 7.292], [2.486, 1.594, 8.732], [8.001, 1.548, 13.526], [8.118, 1.306, 7.181], [9.544, 1.063, 9.775], [3.736, 5.53, 11.94], [5.619, 5.34, 8.278], [3.708, 0.817, 11.046], [2.84, 0.358, 9.756], [6.844, 3.954, 13.174], [3.418, 9.474, 7.261], [4.817, 3.227, 11.008], [8.483, 7.932, 8.206], [5.644, 6.342, 15.075], [4.455, 5.193, 5.71], [5.246, 6.572, 5.348], [1.819, 4.564, 6.075], [4.997, 7.811, 14.84], [4.248, 5.209, 7.368], [4.242, 2.059, 11.94], [1.294, 3.618, 10.059], [9.448, 4.296, 13.167], [0.628, 4.659, 11.099], [0.328, 7.123, 8.671], [7.803, 6.338, 12.62], [7.101, 2.452, 12.577], [2.79, 4.162, 9.833], [0.644, 3.569, 8.579], [4.739, 2.2, 7.424], [10.146, 8.079, 6.297], [4.772, 8.794, 6.686], [8.96, 6.9, 11.631], [6.522, 4.073, 7.759], [7.016, 1.912, 6.147], [3.622, 9.763, 8.864], [6.17, 6.789, 7.806], [7.51, 0.013, 11.051], [5.922, 2.996, 6.668], [5.887, 7.631, 6.433], [7.952, 1.253, 10.083], [8.675, 8.676, 6.78], [10.006, 0.184, 12.11], [8.685, 10.321, 6.829], [1.048, 2.234, 10.926], [0.257, 4.085, 5.972], [2.465, 3.141, 6.596], [8.246, 5.324, 15.125], [2.119, 8.528, 7.115], [7.323, 1.287, 8.596], [10.026, 3.853, 7.425], [3.101, 0.407, 6.528], [5.366, 3.873, 5.408], [7.995, 5.034, 13.563], [0.922, 7.451, 7.177], [8.58, 9.785, 12.04], [8.929, 8.44, 11.256], [9.201, 5.213, 7.826], [4.094, 4.647, 10.684], [5.222, 5.405, 9.805], [3.167, 1.871, 7.276], [7.318, 8.254, 5.943], [10.686, 2.264, 22.246], [9.331, 9.268, 23.707], [4.08, 5.764, 23.716], [9.33, 5.764, 23.708], [10.698, 5.763, 22.239], [8.029, 4.012, 23.346], [10.698, 9.265, 22.238], [10.403, 7.722, 18.335], [5.355, 0.511, 17.941], [3.053, 5.437, 19.026], [2.784, 7.514, 23.346], [8.035, 7.515, 23.338], [10.569, 5.794, 20.072], [9.272, 0.528, 21.756], [6.881, 2.266, 23.774], [7.869, 2.045, 17.018], [8.924, 7.56, 19.675], [4.022, 4.006, 21.765], [3.318, 2.469, 18.469], [2.776, 0.516, 23.354], [8.071, 2.108, 19.12], [2.175, 0.34, 19.525], [5.195, 2.238, 20.207], [8.129, 5.795, 19.345], [6.539, 9.273, 17.665], [1.628, 2.264, 23.776], [6.551, 4.012, 21.962], [4.145, 0.612, 19.604], [4.444, 4.02, 19.518], [5.446, 5.764, 22.244], [1.302, 4.012, 21.963], [6.89, 5.769, 23.766], [8.223, 9.481, 13.573], [10.489, 2.253, 20.068], [4.035, 7.516, 21.762], [6.55, 0.518, 21.962], [5.434, 2.266, 22.253], [10.286, 0.537, 18.065], [1.36, 1.961, 18.06], [5.318, 5.726, 20.184], [6.892, 9.263, 23.768], [5.372, 8.923, 16.033], [6.561, 7.516, 21.95], [7.894, 9.35, 19.354], [8.029, 0.517, 23.345], [8.517, 4.016, 17.48], [5.446, 9.266, 22.246], [1.186, 9.453, 18.382], [4.072, 2.267, 23.734], [4.247, 7.338, 19.531], [9.273, 4.005, 21.757], [9.275, 4.001, 19.377], [1.639, 5.768, 23.77], [10.442, 9.346, 20.162], [4.08, 9.267, 23.718], [7.7, 0.015, 16.502], [1.302, 0.519, 21.963], [4.021, 0.528, 21.767], [4.599, 2.339, 16.683], [2.239, 0.13, 17.135], [2.777, 4.011, 23.352], [9.322, 2.266, 23.725], [2.47, 7.861, 18.615], [1.313, 7.515, 21.953], [6.368, 2.34, 15.829], [9.286, 7.516, 21.752], [9.16, 0.534, 19.724], [1.23, 6.01, 18.431], [4.933, 9.254, 20.036], [1.638, 9.262, 23.769], [10.969, 6.157, 16.522], [8.087, 7.715, 17.081], [3.377, 7.454, 14.909], [3.684, 3.582, 15.507], [6.879, 5.692, 16.993], [5.645, 1.613, 12.695], [6.257, 0.095, 14.436], [10.356, 6.628, 12.443], [2.579, 2.09, 14.627], [9.827, 7.655, 16.482], [1.464, 0.662, 14.12], [3.213, 2.696, 12.994], [3.602, 5.28, 14.055], [9.357, 2.141, 15.821], [10.314, 4.165, 15.653], [1.461, 2.532, 16.16], [2.614, 9.599, 15.199], [5.495, 3.935, 17.854], [9.811, 0.332, 14.648], [5.634, 7.442, 18.162], [4.05, 0.936, 15.23], [11.048, 3.998, 18.213]]}, "notes_on_the_results": {"known_limit": "Where our DFT code holds a lanthanide's 4f shell in the core, it uses pslibrary's PAW files with an added f projector. That projector was set by agreement with VASP, so a repeat in VASP isn't wholly independent. "}, "run_times": ["melt and quench of 2 cells with the learned potential PET-MAD, 64 runs (164 atoms): 3,313 to 5,301 s each on 4 vCPUs (AMD EPYC, Intel Xeon).", "r²SCAN relaxation in our DFT code, 128 runs (164 atoms): 157 to 1,051 s each on 16 vCPUs (AMD EPYC, Intel Xeon).", "HSE06 single point in our DFT code, 4 runs (164 atoms): 526 to 1,251 s each on 16 vCPUs (AMD EPYC, Intel Xeon)."]}